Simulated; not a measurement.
{"formula": "Ag3RuCl8", "space_group": "C222", "property": "magnetic ordering temperature, exchange couplings and magnons", "method": {"name": "r²SCAN linear response, with a classical Monte Carlo", "program": "The DFT code and UppASD 6.0.2"}, "notes": ["These values belong to the calculated collinear order, which may well not be the real one, and another order would have others.", "The spins are turned slightly, with all the electrons free to relax, and the energy is mapped on E = −Σ J e·e over pairs of unit vectors, so a positive J favours parallel spins.", "The model leaves out anisotropy, which can hold a collinear order against a small gain.", "The Curie–Weiss temperature is much rougher than an ordering temperature, and can have the wrong sign where couplings compete.", "A coupling's neighbours are the number of such pairs that an atom of its first site has, on average.", "An element's sites are numbered as they come in the structure.", "The remaining notes are on the crystal's structure and ground state.", "Without a U, r²SCAN+rVV10 can turn an insulating oxide or halide with moments into a metal.", "r²SCAN+rVV10 can give a metal moments that are too large, or that the real one lacks, and can choose the wrong order."], "caution": "Some of these results are doubtful; see the notes after them.", "structure": {"cell": {"a": 6.953, "b": 10.767, "c": 7.678}, "sites": [["Ag", "2a", 0, 0, 0], ["Ag", "4k", 0.25, 0.25, 0.7594], ["Ru", "2d", 0, 0, 0.5], ["Cl", "4g", 0, 0.2314, 0], ["Cl", "4h", 0, 0.2186, 0.5], ["Cl", "8l", 0.2394, -0.0026, 0.7118]], "relaxed_in": "r²SCAN+rVV10", "starting_structure": "a calculated one from the Alexandria database"}, "values": {"curie_temperature_K": null, "mean_field_temperature_K": null, "curie_weiss_temperature_K": 9.1, "model_keeps_the_order": false, "magnon_bandwidth_meV": null, "mean_spins_with_what_they_induce_μB": {"Ru": 2.25}, "chief_couplings": [{"pair": "Ru–Ru", "distance_Å": 6.41, "neighbours": 4, "J_meV": 0.55}, {"pair": "Ru–Ru", "distance_Å": 6.95, "neighbours": 2, "J_meV": -2.19}, {"pair": "Ru–Ru", "distance_Å": 7.68, "neighbours": 2, "J_meV": 1.3}, {"pair": "Ru–Ru", "distance_Å": 10.0, "neighbours": 8, "J_meV": 0.34}, {"pair": "Ru–Ru", "distance_Å": 10.36, "neighbours": 4, "J_meV": -0.11}, {"pair": "Ru–Ru", "distance_Å": 11.74, "neighbours": 4, "J_meV": 0.13}, {"pair": "Ru–Ru", "distance_Å": 14.03, "neighbours": 8, "J_meV": -0.15}]}, "ground_state": {"method": "r²SCAN+rVV10", "program": "dft", "energy_above_hull_meV_per_atom": 18, "magnetic_order": "ferromagnetic"}, "notes_on_the_results": {"notes": ["An oxide or a halide without a gap is often a false metal, whose couplings can be far from the real crystal's.", "In this calculation it is a metal. The moments on Ag1 (0.19 μB) and Cl3 (0.11 μB) count as induced, and not as spins. Induced moments are by Hirshfeld's partitioning.", "All of one atom's couplings add up to: Ru +2.35 meV. The model fades them out between 12 and 24 Å, and each sum is of the faded ones, though the chief couplings are given whole. Couplings that aren't listed change these sums markedly.", "Cooled in UppASD, the model ends in a spiral with a period of about 17 Å, 3.1 meV per spin below this order. That gain is 72.4% of the cooled state's energy. In that state the Ru–Ru pairs at 6.95 Å that are parallel in this order have a mean cosine of −0.81, and the Ru–Ru pairs at 14.03 Å that are parallel in this order have a mean cosine of −0.81.", "In a classical Monte Carlo (UppASD) the cooled state orders at 21 K, against 32 K in mean field. Since that state isn't the collinear order that was calculated, neither of its temperatures is given as a value. Couplings from small turns may not hold so far from the calculated order, so they suggest only that turning some spins would lower it.", "The response is on a k-mesh of 384 points, with a smearing of 0.1 eV.", "A metal's distant couplings converge slowly. In our test on 142 metals of up to 16 atoms, by the force theorem, a k-mesh 1.5 times as fine, with the couplings faded out by 36 Å, changed the mean-field temperature by a median 1%. It changed those stiffnesses and magnon speeds that we would give as values by a median 3%, and one in ten by over 14%, and it reversed the order's stability against small turns in 9 of the metals.", "The remaining notes are on the crystal's structure and ground state.", "Another structure of this formula, one built by analogy with a form of Ag₃PuCl₈, in space group R-3m, lies 17 meV per atom below the crystal.", "The ground state leaves out spin–orbit coupling, which is strong on Ru, and can change or remove the moments, and with them the order and any gap."]}, "run_times": {"this_property": ["r²SCAN single point (12 atoms, 60 k-points, spin-polarised, light settings): 41 s on 4 vCPUs (Intel Xeon).", "r²SCAN single point with exchange couplings (12 atoms, 384 k-points, spin-polarised): 11 min on 16 vCPUs (Intel Xeon).", "UppASD, classical Heisenberg Monte Carlo temperature scan with the model's ground state (1 spin and 104 couplings per cell, supercells of some thousands of spins): 2.1 min on 2 vCPUs (AMD EPYC).", "Together these used 3.1 vCPU-hours."]}}